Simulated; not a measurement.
{"formula": "C14H12B2O4", "space_group": "P2_1/c", "property": "refractive index and optical absorption", "method": {"name": "r²SCAN+rVV10 by independent particles, moved to HSE06's gap, without excitons, local fields, phonons or spin–orbit coupling", "program": "dft", "known_error": "In our tests on three crystals of molecules or rare-gas atoms the refractive index was 6 to 9% too high, partly because their relaxed cells are denser than the measured ones."}, "notes": ["Local fields, which are strong in a molecule or a molecular ion, would lower the index most along its bonds, and can halve the birefringence, though they hardly changed a carbonate's.", "The onsets rest on HSE06's gap, which is too narrow in such crystals, and leave out excitons, which lower a real edge and so take back much of that error, or reverse it. In our two tests, that gap lay 0.3 and 0.4 eV above the measured edge of absorption.", "Coordinates of k are in the reciprocal axes of the conventional cell.", "The remaining notes are on the crystal's structure and ground state.", "In a crystal of molecules, the gap in r²SCAN+rVV10 was typically 35 to 45% narrower than by G₀W₀ in our tests."], "structure": {"cell": {"a": 10.855, "b": 5.002, "c": 13.931, "beta": 126.52}, "sites": [["C", "4e", 0.0404, 0.0028, 0.0542], ["C", "4e", 0.1096, 0.6859, 0.7421], ["C", "4e", 0.1291, 0.0109, 0.1803], ["C", "4e", 0.1915, 0.6721, 0.865], ["C", "4e", 0.2339, 0.2189, 0.2454], ["C", "4e", 0.2935, 0.0382, 0.4308], ["C", "4e", 0.3132, 0.2313, 0.3681], ["H", "4e", 0.0287, 0.6536, 0.1925], ["H", "4e", 0.1725, 0.6743, 0.41], ["H", "4e", 0.2496, 0.1276, 0.6987], ["H", "4e", 0.3756, 0.6767, 0.603], ["H", "4e", 0.3916, 0.1037, 0.9161], ["H", "4e", 0.4921, 0.1879, 0.2076], ["B", "4e", 0.3775, 0.0655, 0.568], ["O", "4e", 0.395, 0.6461, 0.1384], ["O", "4e", 0.4311, 0.1893, 0.1199]], "relaxed_in": "r²SCAN+rVV10", "starting_structure": "a measured one from the Crystallography Open Database"}, "values": {"refractive_index_at_long_wavelengths": 1.89, "electronic_permittivity": 3.65, "refractive_index_at_589_nm": 2.0, "refractive_index_at_589_nm_by_polarisation": {"at 4° from a": 1.63, "along b": 1.81, "nearly perpendicular to the ab plane": 2.57}, "birefringence_at_long_wavelengths": 0.7, "birefringence_at_589_nm": 0.936, "abbe_number": 8.6, "onset_of_direct_absorption_at_1_per_μm_eV": 3.41, "onset_above_band_gap_eV": 0.18, "onset_of_direct_absorption_at_10_per_μm_eV": 3.42, "direct_absorption_at_589_nm_per_μm": 0, "efficiency_of_an_ideal_solar_cell_0.5_μm_thick_by_direct_absorption_percent": 1.5}, "ground_state": {"method": "r²SCAN+rVV10", "program": "dft", "energy_above_hull_meV_per_atom": 229, "magnetic_order": "none"}, "notes_on_the_results": {"notes": ["Every transition is moved up by 0.61 eV, which makes the least direct gap 3.41 eV, as in HSE06. The band gap in HSE06 is 3.23 eV, and without phonons nothing is absorbed between the two.", "The transition across r²SCAN+rVV10's least direct gap, at a point near k = (0, 0.44, 0), is allowed: its Kane energy 2|p|²/m is 3.23 eV, as a mean over polarisations. Several states lie at each end, and the Kane energy is summed over those at one end.", "Some polarisation reaches 1 per μm at 3.41 eV, and at 3.60 eV all of them do, a spread of 0.19 eV. The first polarisation lies perpendicular to the ab plane and the last along a, 90° apart.", "Up to 10 eV, the mean ε₂, smoothed by 0.1 eV, has peaks of 10 at 3.6 eV, 1.4 at 5.3 eV, 5.1 at 6.0 eV and 3.6 at 7.9 eV.", "The mean indices, the absorption, its onsets and the efficiency are from n and k averaged over the three principal polarisations, whose permittivities are the eigenvalues of the complex tensor. The electronic permittivity is the mean of those eigenvalues in the static limit, and so needn't be the mean index squared.", "The remaining notes are on the crystal's structure and ground state.", "Its volume ends 6% smaller than in the measured structure from which it began. The calculation leaves out thermal and zero-point expansion."]}, "run_times": {"this_property": ["HSE06 single point with band energies (64 atoms, 18 k-points, bands at 7 k-points): 30 s on 32 vCPUs (Intel Xeon).", "r²SCAN+rVV10 single point with independent-particle optics (64 atoms, 30 k-points, 248 bands, k·p interpolation between the k-points): 75 s on 16 vCPUs (Intel Xeon).", "r²SCAN+rVV10 single point with independent-particle optics (64 atoms, 30 k-points, 1 k-point for the optics, 89 empty bands): 32 s on 16 vCPUs (Intel Xeon).", "Together these used 45 vCPU-minutes."]}}